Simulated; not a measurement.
{"formula": "Sr3Cu3Zn8", "space_group": "Immm", "property": "plasma frequency and Fermi velocity", "method": {"name": "r²SCAN", "program": "The DFT code and BoltzTraP2 26.3.1", "known_error": "In our tests on 28 metals, its plasma frequencies missed the measured ones by 13% in the median and were mostly too high, most of all in the magnets Fe and FeSn, at 1.7 and 2.6 times the measured."}, "notes": ["BoltzTraP2 interpolated the bands from 2392 irreducible k-points. The sums over the Fermi surface are at 300 K, without spin–orbit coupling. The plasma frequency is Drude's, unscreened. All electrons are taken to have one mean free path λ, which isn't calculated. Correlations that make electrons heavier are left out."], "values": {"plasma_frequency_eV": 4.52, "rms_fermi_velocity_1e5_m_per_s": 6.06, "resistivity_times_mean_free_path_1e-16_ohm_m2": 16.3, "lowest_plasma_frequency_eV": 3.65, "highest_plasma_frequency_eV": 5.14, "resistivity_times_mean_free_path_along_best_axis_1e-16_ohm_m2": 13.4, "resistivity_times_mean_free_path_along_worst_axis_1e-16_ohm_m2": 21.8}, "structure": {"cell": {"a": 4.316, "b": 10.458, "c": 12.372}, "sites": [["Sr", "2a", 0, 0, 0], ["Sr", "4i", 0, 0, 0.3177], ["Cu", "2d", 0.5, 0, 0.5], ["Cu", "4h", 0, 0.2441, 0.5], ["Zn", "8l", 0, 0.2874, 0.1037], ["Zn", "8l", 0, 0.3127, 0.3101]], "relaxed_in": "r²SCAN", "starting_structure": "a calculated one from the Alexandria database"}, "ground_state": {"method": "r²SCAN", "program": "dft", "energy_above_hull_meV_per_atom": 51, "magnetic_order": "none"}, "notes_on_the_results": {"notes": ["The plasma frequency is 5.14 eV along c, 4.64 along a and 3.65 along b, with a root mean square of 4.52. On their own k-mesh, these sums have 0.42 states per eV and atom at the Fermi level.", "The resistivity times λ is 13.4 × 10⁻¹⁶ Ω m² along c, 15.6 along a and 21.8 along b, with a harmonic mean of 16.3."]}, "run_times": {"this_property": ["r²SCAN single point with band energies, 10 runs (14 atoms, 160 k-points): from 23 s (bands at 54 k-points) to 1.8 min (bands at 1,196 k-points) on 16 vCPUs (Intel Xeon), summing to 10 min.", "BoltzTraP2, band interpolation and Boltzmann transport, 5 runs (14 atoms, 8 bands): from 4 s (54 irreducible k-points) to 45 s (2,392 irreducible k-points) on 4 vCPUs (AMD EPYC), summing to 73 s.", "Together these used 2.9 vCPU-hours."]}}